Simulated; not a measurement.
{"formula": "Co(SO4)2", "space_group": "C2/m", "property": "phonon spectrum", "method": {"name": "harmonic phonons by finite displacements in r²SCAN+U+rVV10", "program": "The DFT code for the forces and phonopy 4.13 for the dynamical matrices, with our own scripts for the force constants, their interpolation and the sums", "known_error": "In our tests of r²SCAN on magnetic insulators, mostly with a U, the highest optical frequency at Γ, without any longitudinal shift, was typically 1% from the measured one and at worst 35% (17 crystals), and the entropy, which lacks the spins' part, up to 22% too low (4). Those tests had phonopy's usual interpolation, and not this one, which hasn't been tested against measurement. It's least sure for the softest sound waves, which it can make too stiff or too soft, and so for the displacements, above all in layers, chains or molecules."}, "notes": ["The force constants are from frozen waves at 6 distinct wavevectors, on a superlattice that is at least 8 Å across. One further wave was calculated apart, and the interpolation doesn't use it.", "The LO–TO splitting is from Born charges and ε∞ found by perturbation theory with PBEsol+U, on the crystal as relaxed in PBEsol+U, with a U of 3.32 eV on Co, so the longitudinal modes and the highest frequency are less sure than the rest.", "The optical frequencies at Γ are without the shift of the longitudinal modes.", "The sums over the modes are given whether or not the crystal survives to each temperature, and leave out anharmonicity, thermal expansion and the spins' part.", "An instability between the calculated wavevectors could be missed, as could a weak one to a uniform strain.", "The Debye temperature is that of a Debye spectrum with the same mean frequency, and can lie far from the usual one, which rests on the sound waves.", "Wavevectors q are in the reciprocal axes of the conventional cell.", "The remaining notes are on the crystal's structure and ground state.", "In our tests on oxides, the gap in r²SCAN with a U missed measured ones by 0.5 eV on average, and was about as often too wide as too narrow.", "r²SCAN+U+rVV10 can choose the wrong magnetic order, or give one to a crystal that really has none."], "caution": "Some of these results are doubtful; see the notes after them.", "values": {"has_imaginary_modes": null, "highest_frequency_cm-1": 1344, "optical_frequencies_at_gamma_cm-1": [73, 151, 179, 203, 220, 238, 267, 270, 306, 322, 342, 384, 415, 487, 529, 554, 565, 565, 571, 596, 618, 635, 904, 905, 917, 918, 967, 977, 1312, 1314], "highest_longitudinal_frequency_at_gamma_cm-1": 1344, "frequencies_at_zone_boundary_cm-1": {"q = (1/2, 1/2, 0)": [21, 40, 63, 67, 152, 178, 202, 221, 236, 261, 270, 310, 322, 342, 385, 418, 487, 531, 553, 566, 567, 572, 600, 625, 634, 902, 905, 918, 928, 970, 977, 1316, 1320], "q = (1, 0, 0)": [48, 50, 59, 82, 152, 176, 202, 223, 232, 255, 272, 312, 322, 340, 386, 420, 486, 534, 551, 555, 567, 579, 604, 628, 633, 895, 905, 919, 932, 968, 978, 1309, 1334], "q = (0, 0, 1/2)": [83, 90, 95, 113, 130, 184, 194, 207, 212, 259, 294, 300, 308, 366, 400, 416, 426, 528, 545, 556, 568, 607, 615, 647, 671, 897, 909, 916, 921, 974, 1039, 1316, 1320], "q = (1/2, 1/2, 1/2)": [89, 94, 106, 116, 128, 185, 196, 208, 209, 263, 293, 300, 308, 374, 392, 411, 426, 526, 538, 560, 574, 598, 610, 648, 676, 899, 908, 917, 921, 980, 1029, 1318, 1324], "q = (1, 0, 1/2)": [95, 100, 109, 125, 126, 186, 195, 206, 209, 266, 292, 300, 306, 381, 385, 406, 425, 525, 532, 562, 579, 597, 599, 649, 680, 900, 908, 918, 921, 983, 1022, 1321, 1328]}, "dispersion_cm-1": {"(ζ, 0, 0)": {"ζ = 0": [0, 0, 0, 73, 151, 179, 203, 220, 238, 267, 270, 306, 324, 342, 384, 415, 488, 529, 554, 565, 571, 577, 596, 624, 635, 904, 905, 918, 921, 975, 977, 1312, 1338], "ζ = 1/2*": [25, 33, 39, 80, 151, 179, 197, 222, 241, 260, 272, 310, 324, 341, 385, 417, 486, 530, 553, 563, 566, 578, 601, 627, 634, 900, 904, 921, 925, 971, 978, 1310, 1335], "ζ = 1": [48, 50, 59, 82, 152, 176, 202, 223, 232, 255, 272, 312, 322, 340, 386, 420, 486, 534, 551, 555, 567, 579, 604, 628, 633, 895, 905, 919, 932, 968, 978, 1309, 1334]}, "(0, ζ, 0)": {"ζ = 0": [0, 0, 0, 73, 153, 179, 203, 220, 238, 267, 270, 306, 322, 342, 384, 418, 487, 529, 554, 565, 565, 571, 601, 618, 635, 904, 905, 917, 933, 967, 977, 1312, 1314], "ζ = 1/2*": [20, 44, 58, 65, 153, 179, 197, 222, 241, 261, 271, 308, 323, 342, 385, 420, 486, 530, 552, 557, 566, 575, 603, 624, 633, 901, 905, 918, 932, 967, 977, 1309, 1321], "ζ = 1": [48, 50, 59, 82, 152, 176, 202, 223, 232, 255, 272, 312, 322, 340, 386, 420, 486, 534, 551, 555, 567, 579, 604, 628, 633, 895, 905, 919, 932, 968, 978, 1309, 1334]}, "(0, 0, ζ)": {"ζ = 0": [0, 0, 0, 73, 151, 179, 203, 220, 248, 267, 270, 306, 342, 373, 384, 415, 490, 529, 556, 565, 571, 595, 596, 635, 678, 904, 905, 918, 918, 977, 1092, 1312, 1316], "ζ = 1/4*": [44, 55, 83, 121, 138, 191, 201, 211, 213, 246, 279, 306, 353, 355, 395, 415, 443, 538, 557, 568, 571, 599, 603, 628, 683, 901, 905, 917, 921, 978, 1069, 1314, 1318], "ζ = 1/2": [83, 90, 95, 113, 130, 184, 194, 207, 212, 259, 294, 300, 308, 366, 400, 416, 426, 528, 545, 556, 568, 607, 615, 647, 671, 897, 909, 916, 921, 974, 1039, 1316, 1320]}}, "density_of_states": {"bin_width_cm-1": 100, "percent_of_modes": [10, 11, 14, 11, 6, 16, 9, 0, 2, 14, 2, 0, 0, 6]}, "mean_frequency_cm-1": 517, "mean_frequency_by_element_cm-1": {"Co": 332, "S": 624, "O": 513}, "debye_temperature_of_the_mean_frequency_K": 991, "widest_gap_cm-1": 215, "branch_groups": [{"branches": 15, "range_cm-1": [0, 400], "kinetic_energy_percent": {"O": 74, "S": 14, "Co": 11}}, {"branches": 2, "range_cm-1": [406, 490], "kinetic_energy_percent": {"O": 45, "Co": 37, "S": 18}}, {"branches": 8, "range_cm-1": [525, 708], "kinetic_energy_percent": {"O": 79, "S": 14}}, {"branches": 2, "range_cm-1": [895, 909], "kinetic_energy_percent": {"O": 78, "S": 22}}, {"branches": 2, "range_cm-1": [916, 933], "kinetic_energy_percent": {"O": 78, "S": 21}}, {"branches": 2, "range_cm-1": [967, 1093], "kinetic_energy_percent": {"O": 62, "S": 37}}, {"branches": 2, "range_cm-1": [1308, 1344], "kinetic_energy_percent": {"O": 61, "S": 39}}], "zero_point_energy_meV_per_atom": 96.1, "vibrational_free_energy_meV_per_atom": {"50 K": 96, "100 K": 94, "200 K": 86, "298 K": 73, "600 K": 1, "1000 K": -145}, "vibrational_entropy_J_per_K_mol_atoms": {"50 K": 1.6, "100 K": 4.5, "200 K": 10.5, "298 K": 16.0, "600 K": 29.0, "1000 K": 40.5}, "isochoric_heat_capacity_J_per_K_mol_atoms": {"50 K": 2.6, "100 K": 6.0, "200 K": 11.7, "298 K": 15.6, "600 K": 21.3, "1000 K": 23.4}, "isochoric_specific_heat_at_298_K_J_per_g_K": 0.685, "mean_on_site_force_constant_N_per_m": {"Co": 519, "S": 1057, "O": 354}, "rms_displacement_along_one_axis_at_298_K_Å": null, "rms_displacement_along_one_axis_at_0_K_Å": null, "rms_displacement_by_axis_at_298_K_Å": null}, "structure": {"cell": {"a": 9.057, "b": 6.749, "c": 4.431, "beta": 99.01}, "sites": [["Co", "2a", 0, 0, 0], ["S", "4i", 0.195, 0, 0.6532], ["O", "4i", 0.1683, 0, 0.3095], ["O", "4i", 0.3521, 0, 0.7473], ["O", "8j", 0.1101, 0.1693, 0.7747]], "relaxed_in": "r²SCAN+U+rVV10 (U = 2.3 eV on Co)", "starting_structure": "a calculated one from the Alexandria database"}, "ground_state": {"method": "r²SCAN+U+rVV10", "program": "dft", "energy_above_hull_meV_per_atom": 150, "magnetic_order": "antiferromagnetic"}, "notes_on_the_results": {"notes": ["For the interpolation, each force constant, apart from the dipoles' part, which is summed by Ewald's method, is shared among its pair's periodic images, with weights that fall as the seventh power of their distance, and the shares are then adjusted to meet Born and Huang's conditions of rotational invariance and zero stress. That leaves the modes at the superlattice's own wavevectors as they were calculated.", "Calculated apart, the lowest mode is 27 cm⁻¹ at q = (0, 2/5, 0), where the interpolation gives 14.", "No mode is imaginary at the wavevectors that were calculated. Between them the interpolation dips to 8i cm⁻¹ in a few modes, which is probably its own error.", "The zone's boundary is listed only where a wave doubles the cell. The softest mode there has 50% of its kinetic energy on O, 26% on S and 24% on Co.", "The displacements are unsettled and may be far off, and the sums at 50 to 200 K are less sure than the rest, since they rest on the longest waves, which the interpolation makes too soft.", "A mode at Γ or on the zone's boundary is too soft, beside the calculation's noise, to be sure of its frequency or that it's real.", "The forces are those of its calculated antiferromagnetic order at 0 K.", "The dispersion's lines are in the reciprocal axes of the conventional cell, and run from Γ up to the wave that doubles the primitive cell. A point with * is interpolated, which is least sure for the lowest branches, and can make a real mode imaginary, or an imaginary one real. At ζ = 0 the longitudinal modes have their shift for that direction. On a superlattice under 10 Å across, a low mode with * can be off by half or more, as one was in our test of HfVGe. Here the interpolation may well make the lowest modes too soft.", "The remaining notes are on the crystal's structure and ground state.", "The crystal's relaxation moved far from the starting structure."]}, "run_times": {"this_property": ["r²SCAN+U+rVV10 single point, 102 runs (spin-polarised): from 16 s (22 atoms, 120 k-points) to 2.9 min (110 atoms, 24 k-points) on 16 vCPUs, summing to 84 min.", "PBEsol+U single point, 4 runs (22 atoms, spin-polarised): from 12 s (32 k-points) to 20 s (24 k-points, light settings) on 4 vCPUs (AMD EPYC), summing to 60 s.", "PBEsol+U search for the lowest filling of the orbitals, 2 runs (22 atoms, spin-polarised, light settings): 6 s (9 k-points) and 50 s (16 k-points) on 4 vCPUs (AMD EPYC).", "PBEsol+U relaxation, 3 runs (22 atoms, spin-polarised): from 9 s (30 k-points, 2 steps) to 34 s (32 k-points, 20 steps) on 16 vCPUs (AMD EPYC), summing to 58 s.", "PBEsol+U single point with band energies, 3 runs (22 atoms, 120 k-points, spin-polarised): from 12 s (bands at 15 k-points) to 26 s (bands at 87 k-points) on 16 vCPUs (AMD EPYC), summing to 53 s.", "PBEsol+U DFPT permittivity and Born charges with their ground state (22 atoms, 72 k-points, further k-points of its own for the field's response, spin-polarised): 42 s on 16 vCPUs (AMD EPYC).", "phonopy, phonon spectrum and thermal properties from given force constants (11 atoms): 4 s on 4 vCPUs (AMD EPYC).", "phonopy, phonon spectrum and thermal properties from given force constants (11 atoms): 50 s on 1 vCPU (Intel Xeon).", "phonopy, phonon density of states from given force constants (11 atoms): 18 s on 1 vCPU (Intel Xeon).", "phonopy, phonon dispersion from given force constants (11 atoms): 1 s on 1 vCPU (Intel Xeon).", "Together these used 23 vCPU-hours."]}}